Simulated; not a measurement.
{"formula": "NiPd3Si4", "space_group": "P2_1/m", "property": "Bader charges", "method": {"name": "r²SCAN, with Bader's analysis of the density", "program": "our DFT code", "known_error": "In our tests on over 100 crystals, our DFT code's and VASP's mean charges of an element differed by 0.01 e in the median, and by about 0.3 e at most, in perchlorates, where our DFT code's match a calculation with all the electrons."}, "notes": ["Sites are numbered by element in the order of the structure's list, and are given only where an element's atoms differ by 0.05 e or more.", "A Bader charge is not an oxidation state: in a salt it's usually smaller, and in an alloy it also counts how the atoms share the space.", "Our own script averages the atoms' charges, and gives any maximum of the density on a bond between two like atoms of a non-metal or metalloid to those atoms.", "Electrons between the atoms, as in an electride, count as an atom's unless the density has a maximum there."], "values": {"mean_charges_e": {"Ni": -0.33, "Pd": -0.68, "Si": 0.59}, "charges_of_unlike_sites_e": {"Pd1": -0.68, "Pd2": -0.73, "Pd3": -0.62, "Si1": 0.44, "Si2": 0.6, "Si3": 0.64, "Si4": 0.67}, "mean_basin_volumes_Å3": {"Ni": 12.2, "Pd": 16.8, "Si": 12.5}}, "structure": {"cell": {"a": 5.471, "b": 3.431, "c": 12.009, "beta": 90.19}, "sites": [["Ni", "2e", 0.0029, 0.25, 0.1501], ["Pd", "2e", 0.0065, 0.25, 0.6601], ["Pd", "2e", 0.501, 0.25, 0.0936], ["Pd", "2e", 0.5048, 0.25, 0.5995], ["Si", "2e", 0.1565, 0.25, 0.9619], ["Si", "2e", 0.1767, 0.25, 0.463], ["Si", "2e", 0.6821, 0.25, 0.2787], ["Si", "2e", 0.6971, 0.25, 0.7975]], "relaxed_in": "r²SCAN", "starting_structure": "an ordered model of a disordered alloy, made by putting other elements into a structure from the Materials Project or the Crystallography Open Database and relaxing it with the learned potential PET-OMat"}, "ground_state": {"method": "r²SCAN", "program": "our DFT code", "energy_above_hull_meV_per_atom": 37, "magnetic_order": "none"}, "run_times": {"this_property": ["Our DFT code, r²SCAN single point with Bader charges (16 atoms, 396 k-points): 16 s on 16 vCPUs (AMD EPYC)."]}}